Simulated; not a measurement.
{"material": "amorphous SiO₂/largely crystalline HfO₂ with an oxide layer of 50% B and 50% Ce", "family": "dipole layers between amorphous silica and largely crystalline hafnia", "design": {"dopant": "B", "codopant": "Ce", "share": 50}, "added_cations_1e14_per_cm2": {"B": 3.63, "Ce": 3.63}, "method": "Learned potentials made this structure. NEP89 quenched the two films, and PET-MAD relaxed them, and then, with every mass set to 25 u, melted the middle of the stack at 5000 K, held it at 3200 K for 4.5 ps, cooled it to 1400 K in 9 ps and then to 100 K, and relaxed it. r²SCAN at 500 eV (PAW, Γ point, dipole correction) then relaxed it for up to 12 steps, towards 0.12 eV/Å. Atoms tagged 0 stayed where the potentials put them, and those tagged 2 moved as one body. The undoped stacks' and crystalline oxides' values were calculated beforehand in the DFT code, with the same PAW files. A threshold shift is the vacuum step of a blank, which is the same stack with a layer of HfO₂, less this stack's.", "check_against_measurements": "This method missed its check: for six elements, differences between mean shifts were 0.32 V off, where 0.25 was allowed and predicting no change gives 0.44. That supports a large change's direction, and not its size. The other quantities are unchecked. No measured shift was compared for B. No measured shift was compared for Ce.", "limits": "There is no silicon channel, gate metal or fixed charge, and the layer was put at the interface by hand. The potentials have no explicit long-range electrostatics. PET-MAD's energies favour large dipoles more than r²SCAN's do, so it probably exaggerates differences between layers. The slab's free faces can set its gap. The melt's height is fixed by an assumed volume for each oxide, which the added thickness mostly repeats.", "note": "This is one small glass. Its step scatters from glass to glass by 0.6 to 1.2 V, depending on the layer, so only the mean of many is a prediction. A state's shares are as the DFT code divides it among the atoms, and another division would give other shares.", "zero_of_the_shifts": "The blank only adds HfO₂ to HfO₂, which should shift nothing, yet its vacuum step lies 0.26 ± 0.05 V from that of the stack with no layer, for an unknown cause. So the zero of these shifts is unsure by about that much, and those from the blank were mostly more negative than the measured ones.", "threshold_shift_of_all_cells_V": {"mean": -0.518, "standard_error": 0.064, "cells": 124, "mean_from_the_stack_with_no_layer": -0.257}, "r2SCAN": {"vacuum_step_hafnia_less_silica_eV": 0.032, "slab_gap_eV": 1.114, "highest_filled_state_shares": {"O": 0.95, "Si": 0.0, "Hf": 0.04, "B": 0.0, "Ce": 0.0}, "lowest_empty_state_shares": {"O": 0.03, "Si": 0.0, "Hf": 0.0, "B": 0.0, "Ce": 0.97}, "threshold_shift_V": -0.828, "largest_force_left_eV_per_angstrom": 0.077, "dopants": {"B": {"effective_coordination_number": 2.97, "oxygen_bond_angstrom": 1.369, "share_of_its_oxygens_on_Si": 0.42, "share_of_its_oxygens_on_Hf": 0.58}, "Ce": {"effective_coordination_number": 4.3, "oxygen_bond_angstrom": 2.19, "share_of_its_oxygens_on_Si": 0.25, "share_of_its_oxygens_on_Hf": 0.8}}, "Si_O_Si_bridges": 42, "oxygens_on_one_Si": 12, "O_O_bonds": 0}, "structure_from_the_learned_potentials": {"cell_angstrom": [10.5, 10.5, 29.0], "elements": "O Si O O Si O O O Si O O O Si Si O O Si O O Si Si Si O O O O O O O Si Si O O Si O Si Si O Si O O O O O O O Si O O Si O Si O Si O Si O O O Si O O O Si O O Si Si O O O O O O Hf O O Hf O Hf O Hf O O Hf O O O O O O Hf O O Hf Hf O O Hf O Hf O O O O O O Hf Hf Hf O Hf O Hf Hf O Hf O O O O Hf O O O Hf Hf O O Hf O O O Hf O O Hf O O O Hf O O O B O B B O O Ce Ce O O B O Ce O O O O O O O O Ce", "tags": "1110100111100111100000000110110111001101000010001111101001101001000010112221222212112121221121211111221121111122211211221122122112221211122212211111111111111111111111", "positions_angstrom": [[1.125, 3.809, 12.216], [0.128, 8.261, 11.072], [5.942, 6.112, 9.103], [5.727, 4.44, 7.27], [4.603, 8.7, 11.372], [9.86, 3.636, 5.87], [4.069, 10.345, 7.608], [9.395, 7.143, 14.373], [0.646, 0.269, 12.796], [6.916, 3.813, 9.64], [7.145, 5.765, 14.956], [3.89, 1.062, 5.266], [5.192, 7.603, 6.054], [5.828, 0.937, 10.961], [0.779, 4.829, 9.856], [3.151, 5.912, 9.226], [1.534, 6.136, 9.278], [2.062, 2.992, 5.619], [9.553, 6.292, 6.028], [6.739, 4.906, 8.427], [4.602, 10.347, 6.063], [10.162, 10.208, 6.496], [0.714, 2.523, 7.806], [4.682, 3.587, 5.182], [3.867, 2.398, 7.524], [1.251, 7.483, 10.195], [3.021, 1.133, 9.65], [0.279, 1.008, 5.698], [8.766, 2.014, 9.064], [8.515, 8.653, 9.303], [3.622, 2.554, 5.905], [2.038, 7.238, 13.845], [5.907, 9.843, 11.49], [7.777, 7.036, 14.237], [6.201, 0.14, 6.231], [4.479, 6.776, 8.898], [3.443, 6.576, 13.425], [0.513, 2.131, 10.204], [4.22, 1.172, 8.55], [3.33, 9.689, 11.424], [7.399, 4.626, 5.294], [4.439, 8.884, 5.356], [8.222, 4.952, 7.741], [5.248, 6.187, 5.259], [5.616, 1.111, 9.357], [1.017, 6.368, 7.735], [5.783, 4.693, 5.677], [9.318, 7.638, 8.364], [9.69, 9.331, 10.232], [0.3, 3.633, 10.857], [4.407, 7.59, 12.521], [3.124, 0.772, 11.224], [4.059, 5.621, 20.064], [8.778, 4.847, 6.194], [6.938, 8.303, 19.786], [7.301, 9.563, 6.733], [8.658, 9.953, 5.955], [1.152, 0.287, 14.329], [3.034, 5.24, 12.56], [10.303, 7.266, 7.119], [4.506, 1.518, 11.72], [10.142, 0.188, 8.05], [4.367, 7.405, 7.424], [8.034, 2.824, 10.266], [7.586, 9.566, 8.336], [0.325, 8.695, 6.465], [10.347, 1.604, 8.817], [0.586, 2.57, 6.19], [9.166, 3.676, 11.076], [6.732, 8.081, 6.331], [9.587, 7.12, 11.578], [4.6, 8.034, 9.921], [8.817, 9.525, 21.804], [5.318, 6.802, 22.003], [1.818, 8.277, 23.389], [3.982, 1.051, 15.7], [3.56, 1.881, 23.813], [0.064, 0.44, 22.283], [5.311, 4.273, 21.806], [0.064, 5.689, 22.29], [2.686, 3.301, 13.901], [5.32, 8.276, 23.393], [5.239, 1.46, 18.518], [5.828, 9.754, 17.309], [7.066, 0.438, 22.29], [3.554, 0.046, 20.207], [7.063, 1.878, 23.818], [7.748, 1.202, 17.146], [0.068, 9.572, 23.756], [1.816, 6.802, 22.001], [10.412, 6.959, 17.053], [8.769, 4.512, 19.598], [1.814, 1.553, 21.997], [7.282, 0.317, 20.147], [8.812, 3.025, 23.394], [1.648, 9.798, 19.658], [8.156, 7.672, 17.063], [4.464, 8.374, 19.063], [5.751, 1.474, 16.522], [7.052, 5.529, 20.182], [1.812, 3.024, 23.39], [7.071, 9.572, 23.766], [1.63, 0.662, 18.285], [0.102, 8.102, 19.81], [3.567, 7.132, 23.813], [2.712, 6.325, 17.094], [10.013, 2.858, 19.024], [5.599, 6.78, 19.462], [2.316, 1.774, 15.106], [7.773, 9.578, 16.517], [0.064, 1.878, 23.814], [3.565, 5.689, 22.288], [8.816, 6.803, 22.002], [1.463, 2.597, 18.511], [1.048, 6.628, 18.672], [8.814, 1.555, 22.0], [5.532, 5.197, 15.958], [1.471, 2.688, 16.547], [3.57, 9.575, 23.764], [0.069, 7.13, 23.817], [10.285, 0.231, 20.192], [8.579, 1.388, 18.924], [5.323, 9.523, 21.808], [5.316, 1.551, 22.004], [2.345, 9.024, 15.92], [8.818, 8.276, 23.39], [7.065, 5.688, 22.291], [7.409, 2.984, 19.371], [7.074, 8.45, 14.688], [3.565, 0.439, 22.287], [7.055, 4.321, 23.767], [1.822, 9.524, 21.803], [3.097, 2.768, 19.719], [5.312, 3.026, 23.392], [6.769, 0.533, 14.899], [9.652, 0.798, 12.612], [5.416, 10.087, 19.463], [8.806, 4.275, 21.809], [7.069, 7.128, 23.818], [1.812, 4.273, 21.807], [8.837, 8.948, 19.874], [0.057, 4.32, 23.763], [3.56, 4.324, 23.764], [6.006, 3.315, 16.007], [2.297, 4.12, 12.903], [8.729, 5.51, 17.884], [2.903, 5.057, 17.575], [9.042, 6.692, 17.288], [7.215, 1.733, 11.278], [1.835, 1.126, 12.076], [4.939, 3.424, 19.593], [7.892, 10.289, 13.437], [0.664, 9.165, 12.324], [1.809, 4.691, 18.35], [8.214, 7.267, 11.527], [5.566, 6.514, 17.481], [3.904, 8.235, 16.9], [9.231, 9.828, 15.08], [7.636, 7.825, 10.398], [2.144, 8.302, 18.481], [4.301, 6.225, 14.76], [7.44, 7.011, 12.596], [10.459, 5.548, 20.119], [4.013, 4.305, 17.398], [8.978, 9.896, 18.16], [0.58, 8.275, 15.006]]}, "structure_after_r2SCAN": {"cell_angstrom": [10.5, 10.5, 29.0], "elements": "O Si O O Si O O O Si O O O Si Si O O Si O O Si Si Si O O O O O O O Si Si O O Si O Si Si O Si O O O O O O O Si O O Si O Si O Si O Si O O O Si O O O Si O O Si Si O O O O O O Hf O O Hf O Hf O Hf O O Hf O O O O O O Hf O O Hf Hf O O Hf O Hf O O O O O O Hf Hf Hf O Hf O Hf Hf O Hf O O O O Hf O O O Hf Hf O O Hf O O O Hf O O Hf O O O Hf O O O B O B B O O Ce Ce O O B O Ce O O O O O O O O Ce", "tags": "1110100111100111100000000110110111001101000010001111101001101001000010112221222212112121221121211111221121111122211211221122122112221211122212211111111111111111111111", "positions_angstrom": [[1.156, 3.834, 12.202], [0.154, 8.294, 11.088], [5.951, 6.123, 9.086], [5.727, 4.44, 7.27], [4.621, 8.7, 11.378], [9.86, 3.636, 5.87], [4.069, 10.345, 7.608], [9.459, 7.265, 14.396], [0.714, 0.304, 12.829], [6.922, 3.819, 9.639], [7.204, 5.883, 14.989], [3.89, 1.062, 5.266], [5.192, 7.603, 6.054], [5.858, 0.924, 10.94], [0.775, 4.833, 9.843], [3.151, 5.907, 9.214], [1.534, 6.142, 9.282], [2.062, 2.992, 5.619], [9.553, 6.292, 6.028], [6.739, 4.906, 8.427], [4.602, 10.347, 6.063], [10.162, 10.208, 6.496], [0.714, 2.523, 7.806], [4.682, 3.587, 5.182], [3.867, 2.398, 7.524], [1.252, 7.49, 10.196], [3.031, 1.134, 9.65], [0.279, 1.008, 5.698], [8.77, 2.027, 9.048], [8.527, 8.66, 9.308], [3.622, 2.554, 5.905], [2.067, 7.261, 13.856], [5.924, 9.836, 11.457], [7.839, 7.162, 14.295], [6.201, 0.14, 6.231], [4.479, 6.776, 8.898], [3.473, 6.587, 13.454], [0.521, 2.134, 10.197], [4.22, 1.172, 8.55], [3.354, 9.698, 11.425], [7.399, 4.626, 5.294], [4.439, 8.884, 5.356], [8.222, 4.952, 7.741], [5.248, 6.187, 5.259], [5.626, 1.118, 9.337], [1.017, 6.368, 7.735], [5.783, 4.693, 5.677], [9.318, 7.638, 8.364], [9.708, 9.347, 10.226], [0.317, 3.636, 10.859], [4.428, 7.606, 12.54], [3.16, 0.781, 11.227], [4.187, 5.783, 20.103], [8.778, 4.847, 6.194], [7.084, 8.457, 19.828], [7.301, 9.563, 6.733], [8.658, 9.953, 5.955], [1.248, 0.331, 14.348], [3.064, 5.255, 12.58], [10.303, 7.266, 7.119], [4.548, 1.522, 11.704], [10.142, 0.188, 8.05], [4.367, 7.405, 7.424], [8.047, 2.833, 10.262], [7.586, 9.566, 8.336], [0.325, 8.695, 6.465], [10.347, 1.604, 8.817], [0.586, 2.57, 6.19], [9.18, 3.676, 11.073], [6.732, 8.081, 6.331], [9.604, 7.174, 11.61], [4.592, 8.025, 9.928], [8.968, 9.691, 21.861], [5.469, 6.968, 22.06], [1.97, 8.442, 23.446], [4.093, 1.196, 15.78], [3.711, 2.046, 23.869], [0.216, 0.606, 22.339], [5.462, 4.439, 21.863], [0.216, 5.855, 22.346], [2.71, 3.286, 13.883], [5.471, 8.442, 23.45], [5.398, 1.591, 18.602], [5.963, 9.889, 17.367], [7.217, 0.604, 22.347], [3.702, 0.181, 20.252], [7.215, 2.044, 23.875], [7.88, 1.326, 17.197], [0.219, 9.737, 23.813], [1.967, 6.968, 22.058], [10.58, 7.068, 17.129], [8.923, 4.653, 19.666], [1.966, 1.718, 22.054], [7.442, 0.461, 20.202], [8.963, 3.191, 23.45], [1.788, 9.969, 19.714], [8.343, 7.801, 17.06], [4.608, 8.513, 19.104], [5.872, 1.606, 16.61], [7.204, 5.68, 20.226], [1.963, 3.19, 23.447], [7.222, 9.738, 23.823], [1.78, 0.816, 18.32], [0.271, 8.27, 19.867], [3.718, 7.298, 23.869], [2.873, 6.481, 17.19], [10.162, 3.0, 19.068], [5.751, 6.925, 19.523], [2.394, 1.83, 15.179], [7.899, 9.717, 16.604], [0.215, 2.043, 23.871], [3.717, 5.855, 22.344], [8.968, 6.968, 22.059], [1.603, 2.754, 18.544], [1.227, 6.787, 18.758], [8.966, 1.721, 22.057], [5.615, 5.305, 16.027], [1.57, 2.825, 16.572], [3.721, 9.74, 23.821], [0.22, 7.296, 23.874], [10.412, 0.392, 20.229], [8.73, 1.525, 18.981], [5.474, 9.689, 21.864], [5.467, 1.717, 22.061], [2.521, 9.083, 15.839], [8.97, 8.442, 23.447], [7.216, 5.853, 22.348], [7.564, 3.122, 19.451], [7.143, 8.572, 14.768], [3.716, 0.604, 22.344], [7.206, 4.486, 23.824], [1.973, 9.689, 21.86], [3.251, 2.911, 19.752], [5.463, 3.192, 23.449], [6.848, 0.645, 14.971], [9.722, 0.841, 12.635], [5.568, 10.223, 19.555], [8.957, 4.441, 21.866], [7.221, 7.294, 23.875], [1.963, 4.439, 21.864], [8.989, 9.094, 19.952], [0.209, 4.486, 23.82], [3.712, 4.489, 23.821], [6.179, 3.455, 16.141], [2.326, 4.13, 12.905], [8.866, 5.638, 17.937], [3.032, 5.197, 17.642], [9.201, 6.81, 17.344], [7.242, 1.724, 11.25], [1.867, 1.15, 12.056], [5.098, 3.576, 19.667], [7.968, 10.391, 13.516], [0.701, 9.208, 12.325], [1.929, 4.829, 18.391], [8.236, 7.342, 11.568], [5.708, 6.617, 17.544], [4.044, 8.401, 16.977], [9.318, 9.955, 15.099], [7.654, 7.84, 10.409], [2.269, 8.512, 18.474], [4.347, 6.228, 14.773], [7.471, 7.165, 12.656], [10.6, 5.716, 20.164], [4.121, 4.426, 17.438], [9.112, 10.02, 18.216], [0.678, 8.343, 15.083]]}, "run_times": ["melt and quench of 2 cells with the learned potential PET-MAD, 64 runs (166 atoms): 3,548 to 6,232 s each on 4 vCPUs (AMD EPYC, Intel Xeon).", "r²SCAN relaxation, 127 runs (166 atoms): 503 to 9,206 s each on 16 vCPUs (AMD EPYC, Intel Xeon).", "HSE06 single point, 4 runs (166 atoms): 653 to 1,732 s each on 16 vCPUs (AMD EPYC, Intel Xeon)."]}